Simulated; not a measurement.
{"formula": "Cs4AuSe", "space_group": "I4_1/amd", "property": "Mössbauer parameters", "of": {"nucleus": "197Au"}, "method": {"name": "r²SCAN", "program": "dft", "known_error": "Those of linear gold(I) were 11 to 38% too small, and those of square-planar gold(III) up to 1.9 mm/s off, most of all where the measured one is near zero."}, "notes": ["Spin–orbit coupling is left out, which can move the gradients at and beside Au. In our tests it moved some heavy elements' by next to nothing, and Bi's in Bi₂Se₃ by over half.", "The line was fitted to shifts from −1.47 to +2.45 mm/s, so one outside that range may be further off."], "values": {"sites": {"Au": {"isomer_shift_mm_per_s": null, "quadrupole_splitting_mm_per_s": 0.72, "Vzz_1e21_V_per_m2": 6.83, "asymmetry": 0, "Vzz_axis": "along c"}}}, "structure": {"origin_choice": 2, "cell": {"a": 8.587, "c": 16.956}, "sites": [["Cs", "16f", 0.2616, 0, 0], ["Au", "4a", 0, 0.75, 0.125], ["Se", "4b", 0, 0.25, 0.375]], "relaxed_in": "r²SCAN", "starting_structure": "a calculated one from the Alexandria database"}, "ground_state": {"method": "r²SCAN", "program": "dft", "energy_above_hull_meV_per_atom": 36, "magnetic_order": "none"}, "notes_on_the_results": {"notes": ["The parameters are for atoms at rest. Velocities are for the γ ray of 77.3 keV. The splitting has the sign of eQVzz, for the ground level's tabulated quadrupole moment Q of +547 mb (Stone, IAEA, INDC(NDS)-0833, 2021).", "At Au the isomer shift comes out as +7.61 mm/s.", "By Löwdin's projections in the DFT code, Au's d orbitals hold 9.82 electrons, and dxy + dx²−y² − (dxz + dyz)/2 − dz² is 0.00, with z along the axis of Vzz. These counts move charge from anions to cations, so they compare only between sites with like neighbours, and to about 0.03 electron. A positive imbalance makes Vzz more positive, but uneven p orbitals, which aren't counted, often outweigh it.", "The isomer shift is against a source in Pt, from the density at the nucleus by a straight line that is fitted to the measured shifts of 12 sites. It misses those by nearly a fifth of their range, so the shift isn't given as a value."]}, "run_times": {"this_property": ["r²SCAN single point with electric field gradients (12 atoms, 392 k-points): 79 s on 4 vCPUs (Intel Xeon).", "r²SCAN single point with electric field gradients on a coarser k-mesh as a check (12 atoms, 147 k-points): 55 s on 4 vCPUs (Intel Xeon).", "r²SCAN single point (12 atoms, 147 k-points): 54 s on 4 vCPUs (Intel Xeon).", "Together these used 13 vCPU-minutes."]}}